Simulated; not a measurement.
{"molecule": "ZrF4(AsH3)", "what": "The cross section and rate for the ionisation of (arsine)tetrafluorozirconium by electrons, with its polarisability, in the gas", "formula": "H3AsF4Zr", "ligands": {"AsH3": "arsine"}, "about": "Each species is calculated as one molecule in vacuum, in its lowest form found. Molecules are chosen to fill series, and some have never been made.", "series": ["The ions of MF4(AsH3), in the gas", "The ions of Zr(AsH3)X4, in the gas", "The ions of ZrF4L (L neutral), in the gas"], "method": {"structure": "The lowest form found of the neutral, a singlet, from starts that the learned potential OrbMol-v2 proposed. It was relaxed in ωB97X-D3(BJ), in PySCF.", "cross_section": "The binary-encounter-Bethe (BEB) model of Kim and Rudd (Phys. Rev. A 50, 3954), a formula with no fitted constant, on the binding and kinetic energies of Hartree–Fock orbitals from PySCF 2.15.1. Those are in def2-TZVP. The level with the largest share (94%) of the orbital that ωB97X-D3(BJ)'s ion lacks is moved to ωB97M-V's vertical ionisation energy, as is any that lies above that, and the others keep Hartree–Fock's energies, which are often too deep. The rates depend strongly on those levels, so they're rougher than the peak. It's the total over all the ions that a collision gives, but leaves out excitation followed by autoionisation. Orbitals of like energies are listed together. Atoms beyond Ne have that basis uncontracted, and SBKJC core potentials, after Huo and Kim (Chem. Phys. Lett. 319, 576). Ionisation from those cores is left out.", "on_G₀W₀'s_levels": "The same sum, on ωB97X-D3(BJ)'s orbitals in that basis, with their binding energies from PySCF's G₀W₀ (density-fitted, by analytic continuation), and with no level moved. Each estimates a band of the photoelectron spectrum, without spin–orbit coupling, though beyond about 20 eV a real band often breaks up into satellites. Levels that DFT puts deeper than 40 eV only keep DFT's energies, and are marked so. A level's make-up is Löwdin's, in the free atoms' orbitals.", "dipole_and_polarisability": "ωB97M-V without its VV10 term, in PySCF, with all electrons in x2c-TZVPPall and diffuse functions. The polarisability is the electronic part alone, from the dipole in small static fields."}, "checks_against_measurements": ["On 1 measured peak cross section of a transition metal's compound, BEB on Hartree–Fock's levels is off by 0.30 Å² (2.0%), but that is too few to judge. BEB on G₀W₀'s levels is off by 9.7%.", "The rates, and the cross sections away from the peak, aren't checked.", "On 23 measured first photoelectron bands of transition metals' compounds (mostly closed shells), G₀W₀ is off by a mean of 0.25 eV (2.6%) and at most 0.7 eV, which passes the limit of 5% that was set beforehand. Their deeper levels aren't checked.", "On 16 measured polarisabilities (of hydrides, halides, three metallocenes and OsO4), ωB97M-V is off by a mean of 0.31 Å³ (3.6%), which passes the limit of 6% that was set beforehand, as do its trends. It had no case like this one, so this counts as unchecked."], "vertical_ionisation_energy_eV": {"ωB97M-V": 11.4, "PBE0-D3(BJ)": 11.26, "r²SCAN-D4": 11.04, "B2GP-PLYP-D3(BJ)": 11.39, "CCSD(T)": 11.48}, "Hartree–Fock_orbitals_[binding_eV,kinetic_eV,electrons]": [[12.0, 20.4, 2, "moved to the ionisation energy"], [14.9, 16.0, 4], [16.9, 83.0, 12], [17.9, 76.9, 6], [18.3, 78.6, 6], [24.4, 10.0, 2], [40.0, 89.3, 6], [42.0, 105.8, 2], [45.4, 59.4, 6], [71.1, 27.8, 2], [714.8, 1013.4, 8]], "BEB_cross_section_Å²": {"12 eV": 0.0722, "15 eV": 0.451, "20 eV": 2.18, "30 eV": 5.83, "50 eV": 9.32, "70 eV": 10.6, "100 eV": 11.0, "200 eV": 9.68, "500 eV": 6.19, "1000 eV": 3.89}, "its_peak": {"eV": 98, "Å²": 11.1}, "BEB_rate_coefficient_for_Maxwellian_electrons_m³_per_s": {"kT = 2 eV": {"value": 7.9e-17, "with_the_methods'_highest_and_lowest_ionisation_energies": [7.6e-17, 9.4e-17]}, "kT = 3 eV": {"value": 9e-16, "with_the_methods'_highest_and_lowest_ionisation_energies": [8.8e-16, 9.9e-16]}, "kT = 5 eV": {"value": 8.1e-15, "with_the_methods'_highest_and_lowest_ionisation_energies": [8e-15, 8.5e-15]}, "kT = 10 eV": {"value": 5.5e-14, "with_the_methods'_highest_and_lowest_ionisation_energies": [5.5e-14, 5.7e-14]}}, "on_G₀W₀'s_levels": {"G₀W₀_levels_[binding_eV,kinetic_eV,electrons,make-up]": [[11.6, 26.3, 2, "60% As 4p"], [14.4, 52.4, 8, "52% F 2p, 25% H 1s"], [14.7, 83.8, 8, "96% F 2p"], [15.3, 79.8, 2, "89% F 2p"], [15.7, 74.4, 8, "82% F 2p"], [15.9, 77.6, 2, "83% F 2p"], [22.0, 10.1, 2, "62% As 4s, 34% H 1s"], [35.0, 102.5, 6, "78% F 2s"], [35.9, 107.1, 2, "89% F 2s"], [40.0, 46.6, 2, "83% Zr 4p"], [40.0, 47.5, 4, "80% Zr 4p", "DFT's"], [62.4, 27.8, 2, "97% Zr 4s", "DFT's"], [673.2, 1012.9, 8, "100% F 1s", "DFT's"]], "BEB_cross_section_Å²": {"12 eV": 0.0456, "15 eV": 0.491, "20 eV": 3.02, "30 eV": 7.08, "50 eV": 11.0, "70 eV": 12.5, "100 eV": 12.9, "200 eV": 11.3, "500 eV": 7.15, "1000 eV": 4.47}, "its_peak": {"eV": 96, "Å²": 12.9}, "BEB_rate_coefficient_for_Maxwellian_electrons_m³_per_s": {"kT = 2 eV": 9.2e-17, "kT = 3 eV": 1.1e-15, "kT = 5 eV": 1e-14, "kT = 10 eV": 6.8e-14}, "agreement": "Its first level, at 11.55 eV, is 1% above ωB97M-V's vertical ionisation energy. Its peak is 17% above that on Hartree–Fock's levels, and its rate at kT = 3 eV is 26% above theirs."}, "in_ωB97M-V": {"dipole_moment_D": 3.97, "mean_polarisability_Å³": 10.2}, "atoms_in_ωB97X-D3(BJ)_Å": "Zr 0.000 0.000 0.000; F -0.837 -1.186 1.252; F -1.022 1.539 -0.512; F -0.037 -1.037 -1.601; F 1.882 0.279 0.242; As 0.070 1.623 2.488; H 0.765 1.090 3.710; H 0.725 2.976 2.475; H -1.207 2.038 3.163", "run_times": ["ωB97X-D3(BJ) relaxations of a neutral species, with its vibrations, and its single points in four functionals and with spin–orbit coupling, and its ions at that structure, its Hartree–Fock orbitals and its dipole in small fields, in PySCF (9 atoms): 535 s on 8 vCPUs (AMD EPYC).", "ωB97X-D3(BJ) single points of a neutral and its cation, with the neutral's Hartree–Fock orbitals and G0W0 levels, in PySCF (9 atoms): 172 s on 4 vCPUs (Intel Xeon)."]}